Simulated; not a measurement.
{"formula": "Sr2ThF8", "space_group": "I4/mmm", "property": "band gap", "method": {"name": "HSE06, without phonons or spin–orbit coupling, but for the values that name the coupling", "program": "dft"}, "notes": ["The change that spin–orbit coupling makes to the gap is from HSE06 made self-consistent with it."], "values": {"band_gap_eV": 9.07, "gap_type": "direct", "valence_top_at": "Γ", "conduction_bottom_at": "Γ", "least_direct_gap_eV": 9.07, "band_gap_with_spin_orbit_eV": 9.04, "gap_type_with_spin_orbit": "indirect, but nearly direct", "least_direct_gap_with_spin_orbit_eV": 9.06}, "structure": {"cell": {"a": 5.88, "c": 11.22}, "sites": [["Sr", "4d", 0, 0.5, 0.25], ["Th", "2a", 0, 0, 0], ["F", "16m", 0.224, 0.224, 0.1258]], "relaxed_in": "r²SCAN", "starting_structure": "a calculated one, made by putting other elements into a structure from the Materials Project or the Crystallography Open Database and relaxing it with the learned potential PET-OMat"}, "ground_state": {"method": "r²SCAN", "program": "dft", "energy_above_hull_meV_per_atom": 63, "band_gap_eV": 7.68, "band_gap_with_spin_orbit_eV": 7.6, "magnetic_order": "none"}, "notes_on_the_results": {"on_the_method": {"known_error": "In our tests on 19 halides to which it gave over 6 eV, HSE06 was 2 eV narrower than the measured gap on average."}}, "run_times": {"this_property": ["HSE06 single point with band energies (11 atoms, 32 k-points, bands at 4 k-points): 11 s on 16 vCPUs (AMD EPYC).", "HSE06 single point (11 atoms, 16 k-points): 7 s on 16 vCPUs (AMD EPYC).", "HSE06+SOC single point (11 atoms, 16 k-points): 19 s on 16 vCPUs (AMD EPYC).", "Together these used 9.9 vCPU-minutes."]}}